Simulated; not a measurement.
{"formula": "CuCrZrSe4", "space_group": "Imma", "property": "refractive index and optical absorption", "method": {"name": "r²SCAN by independent particles, moved to HSE06's gap, without excitons, local fields, phonons or spin–orbit coupling", "program": "dft", "known_error": "Our tests don't cover a spectrum that fails its checks."}, "notes": ["Optical spectrum by independent particles, in the DFT code with r²SCAN, without excitons, local fields, phonons or spin–orbit coupling. Every transition is moved up by 0.42 eV, which makes the least direct gap 0.48 eV, as in HSE06. That is also its band gap.", "HSE06 can open a false gap in a magnetic chalcogenide, pnictide or intermetallic compound of V, Cr, Fe, Co or Ni that is really a metal, or make a real gap far too wide: in one of our tests three times the measured one.", "The remaining notes are on the crystal's structure and ground state.", "r²SCAN can choose the wrong magnetic order, or give one to a crystal that really has none."], "caution": "Some of these results are doubtful; see the notes after them.", "values": {"refractive_index_at_589_nm": null, "onset_of_direct_absorption_at_1_per_μm_eV": null}, "structure": {"cell": {"a": 7.565, "b": 7.607, "c": 10.658}, "sites": [["Cu", "4e", 0, 0.25, 0.6206], ["Cr", "4a", 0, 0, 0], ["Zr", "4c", 0.25, 0.25, 0.25], ["Se", "8h", 0, -0.0004, 0.7577], ["Se", "8i", 0.2306, 0.25, 0.9985]], "relaxed_in": "r²SCAN", "starting_structure": "a calculated one from the Materials Project"}, "ground_state": {"method": "r²SCAN", "program": "dft", "energy_above_hull_meV_per_atom": 9, "magnetic_order": "antiferromagnetic"}, "notes_on_the_results": {"notes": ["The unshifted direct gap is under 0.15 eV. The dipoles grow as one over that gap, and a shift doesn't shrink them, so the absorption near the edge can be far too high. So none of the figures in these notes is given as a value.", "The transition across r²SCAN's least direct gap is weak: its Kane energy 2|p|²/m is 0.40 eV, as a mean over polarisations (0.28 along a, 0.00 along b and 0.91 along c). That is summed over the 2 transitions within about 0.03 eV of the lowest. The first one at that point whose mean Kane energy is 1 eV or more lies 0.95 eV higher.", "Averaged over polarisations, absorption reaches 1 per μm (10⁴ cm⁻¹) at 0.52 eV, which is 0.04 eV above the band gap of 0.48 eV, and 10 per μm at 1.48 eV. At 589 nm (2.10 eV) it is 21 per μm.", "The polarisations' onsets lie close together: their spread, from where one reaches 1 per μm to where all do, is 0.06 eV.", "Up to 7 eV, the mean ε₂, smoothed by 0.1 eV, has peaks of 14 at 2.6 eV and 8.4 at 5.2 eV.", "With the ions held, the mean permittivity is 13.52 in the static limit, for a long-wave index of 3.68 and a birefringence of 0.176. At 589 nm the mean refractive index is 3.91 (3.79 along a, 3.73 along b and 4.20 along c), with a birefringence of 0.470. That photon's energy lies above the direct gap, so the index there is the real part of a complex one, and can change fast with the wavelength. The mean index doesn't rise from 656 nm to 486, where it is 3.70 and 3.68, so it has no Abbe number.", "Sunlight (AM1.5G) offers 66.8 mA/cm² above the band gap of 0.48 eV, of which a film 500 nm thick on a mirror, with no reflection at its front, absorbs 65.2. With only the radiative loss of a perfect absorber with that gap, the film's efficiency would be 13.7%.", "The shift exceeds the gap that it corrects, so the strength of the absorption near the edge is uncertain. In a magnet one shift for all transitions is crude, and those within an ion's own shell, which colour many such crystals, are missing.", "The remaining notes are on the crystal's structure and ground state.", "Calculated moments can open a gap as narrow as this crystal's in one that is really a metal, as r²SCAN's do in TaSe₂, though a real gap may also be wider."]}, "run_times": {"this_property": ["HSE06 single point with band energies, 3 runs (28 atoms, 18 k-points, spin-polarised): from 76 s to 1.9 min (both of those: bands at 2 k-points) on 32 vCPUs (AMD EPYC), summing to 4.5 min.", "PBEsol+U single point, 6 runs (28 atoms, 4 k-points, spin-polarised): 21 to 32 s each on 4 vCPUs, summing to 2.6 min.", "PBEsol+U search for the lowest filling of the orbitals (28 atoms, 4 k-points, spin-polarised, light settings): 20 s on 4 vCPUs (AMD EPYC).", "r²SCAN single point with independent-particle optics (28 atoms, 150 k-points, 75-point k-mesh for the optics, 373 bands, k·p interpolation between the k-points, spin-polarised): 3.0 min on 16 vCPUs (AMD EPYC).", "r²SCAN single point with independent-particle optics (28 atoms, 150 k-points, 1 k-point for the optics, 75 empty bands, spin-polarised): 3.0 min on 16 vCPUs (AMD EPYC).", "Together these used 4.2 vCPU-hours."]}}